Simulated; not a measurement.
{"material": "amorphous Nb₀.₆Dy₀.₄O₂.₁ on 4H-SiC", "family": "amorphous insulators on GaN and silicon carbide", "design": {"channel": "4H-SiC", "host": "Nb", "guest": "Dy", "share": 0.4, "nitrogen": 0}, "what": "one cell of amorphous Nb₀.₆Dy₀.₄O₂.₁", "formula": "Dy13Nb19O67", "method": "Quenched from the melt with the learned potential PET-MAD, which also gave the vibrations, and relaxed with its cell in r²SCAN (our DFT code). The gap with vibrations is from one snapshot, so its difference from the gap at rest is noisy. A gap is at Γ. It passes over one filled level for every 20 anions, and up to as many empty ones that are spread over fewer than ten atoms. The number of empty levels that are passed over is 1 in r²SCAN, 1 in HSE06, and in dielectric-dependent PBE0 1 at rest and 2 in the snapshot. So those four gaps may not all end on the same level. With 1 empty level passed over in each, and the same filled ones, the gaps would be 3.89, 4.97, 5.74 and 5.39 eV. Our DFT code is version 0.2.0, and VASP is version 6.6.1, in our patched build r10. PET-MAD gives forces in two ways, as the gradient of its energy and by a quicker direct prediction, which needn't agree with it. This cell was quenched with the gradient, and the glasses in the method's own check against measurements with the direct forces. The optical permittivity is from r²SCAN in VASP.", "check_against_measurements": {"summary": "Barriers for holes were compared with 18 photoemission values from three groups, mostly of simple oxides on GaN. A change of insulator within one group's values was 0.63 eV off, against 1.03 eV for predicting no change, but among the metal oxides alone it was hardly better than predicting no change. Barriers for electrons failed the same check (1.6 eV off, no better than no change), and oxynitrides, the interface's own dipole and the other properties are unchecked.", "properties": {"barrier for holes": {"bar": "missed, with an error in a change of 0.63 eV, where 0.5 was allowed and predicting no change gives 1.03", "least_change_taken_as_resolved": "0.65 eV"}}, "failed": {"barrier for electrons": "an error in a change of 1.63 eV, against a bar of 0.50 and 1.60 for predicting no change"}}, "known_limit": "Against 12 measured cases on GaN and SiC, ten of this method's conduction edges were within about 0.8 eV, as often high as low. MgO's was about 3 eV too low, and that of an oxide of Al and Ti 1.5 eV too high. So a change in the barrier for electrons between insulators was no better than predicting none. Where our DFT code holds a lanthanide's 4f shell in the core, it uses pslibrary's PAW files with an added f projector. That projector was set by agreement with VASP, so a repeat in VASP isn't wholly independent.", "caveats": ["The learned potential treated Dy as Y. DFT has Dy with its 4f shell in the core, so the edges leave out any 4f levels.", "By our own rule, a cell is partly crystallised if its cations' strongest Bragg peak is over half a perfect crystal's. Glassy ones have 0.15 to 0.4 of it, and some lie between.", "The hybrid's gaps of these glasses can miss those of real films by about 2 eV either way. Silica's is 9.9 eV against a measured 8.9 (Afanas'ev and Stesmans, 2000), and MgO's barriers on GaN are 2.3 eV for holes and 0.1 for electrons, against a measured 1.2 and 2.8 (Supardan and colleagues, 2019)."], "quench_ps": 13.8, "partly_crystallised": false, "density_g_cm3": 5.698, "optical_permittivity_zz": 3.997, "gap_ev": {"r2scan": 3.891, "hse06": 4.97, "dielectric_dependent_pbe0": 5.741, "dielectric_dependent_pbe0_with_vibrations": 5.491}, "cations": {"Dy": {"anions_around": 7.077, "median_bond_angstrom": 2.33}, "Nb": {"anions_around": 5.579, "median_bond_angstrom": 1.963}}, "largest_force_left_ev_angstrom": 0.032, "structure_from_learned_potential": {"lattice_angstrom": [[11.44, 0.0, 0.0], [0.0, 11.44, 0.0], [0.0, 0.0, 11.44]], "sites_fractional": [["O", 0.1951, 0.7545, 0.9785], ["Dy", 0.1244, 0.3767, 0.7613], ["Nb", 0.2369, 0.5892, 0.9734], ["O", 0.726, 0.4496, 0.9197], ["O", 0.3205, 0.7609, 0.6048], ["O", 0.2563, 0.1846, 0.1223], ["O", 0.6798, 0.662, 0.2714], ["Dy", 0.5886, 0.0502, 0.4034], ["O", 0.5, 0.5034, 0.0368], ["O", 0.2266, 0.0446, 0.6194], ["Nb", 0.6405, 0.0857, 0.9142], ["O", 0.7496, 0.5412, 0.5563], ["O", 0.0356, 0.6763, 0.1808], ["O", 0.5955, 0.1812, 0.254], ["O", 0.5865, 0.5742, 0.7306], ["Nb", 0.225, 0.6187, 0.5609], ["O", 0.5476, 0.7039, 0.5295], ["O", 0.7288, 0.0271, 0.7847], ["Nb", 0.5967, 0.2429, 0.6293], ["O", 0.9786, 0.1603, 0.9494], ["O", 0.0862, 0.8572, 0.7454], ["Nb", 0.813, 0.7843, 0.8715], ["O", 0.0976, 0.3387, 0.9887], ["O", 0.0191, 0.0322, 0.216], ["Nb", 0.4091, 0.8745, 0.2473], ["O", 0.655, 0.8005, 0.8779], ["O", 0.0744, 0.0634, 0.4381], ["O", 0.3853, 0.6566, 0.8787], ["Nb", 0.7363, 0.2728, 0.2434], ["O", 0.6945, 0.12, 0.5653], ["Dy", 0.3643, 0.0762, 0.7656], ["Nb", 0.5942, 0.548, 0.5459], ["O", 0.2417, 0.8798, 0.2901], ["O", 0.7949, 0.3241, 0.3829], ["O", 0.528, 0.4961, 0.4022], ["O", 0.4948, 0.1983, 0.4992], ["O", 0.3994, 0.0646, 0.2634], ["Nb", 0.4367, 0.5246, 0.7859], ["O", 0.8014, 0.0924, 0.3724], ["O", 0.8246, 0.9054, 0.2165], ["O", 0.8676, 0.6339, 0.8648], ["Nb", 0.1451, 0.1868, 0.9848], ["Dy", 0.0804, 0.9027, 0.5624], ["O", 0.4112, 0.3488, 0.2588], ["O", 0.2754, 0.4673, 0.8614], ["Nb", 0.9126, 0.9789, 0.3338], ["Dy", 0.9114, 0.0184, 0.0571], ["O", 0.49, 0.0264, 0.9251], ["Nb", 0.7649, 0.9574, 0.6399], ["Nb", 0.5926, 0.384, 0.9846], ["O", 0.9418, 0.391, 0.8017], ["Nb", 0.9462, 0.6212, 0.0607], ["O", 0.0742, 0.5704, 0.9574], ["O", 0.8976, 0.4808, 0.1056], ["Nb", 0.1401, 0.8829, 0.895], ["O", 0.2719, 0.2924, 0.6197], ["O", 0.7463, 0.3157, 0.6561], ["O", 0.9402, 0.8606, 0.4348], ["O", 0.8105, 0.7294, 0.0617], ["O", 0.1375, 0.7296, 0.474], ["Nb", 0.1755, 0.1823, 0.543], ["Dy", 0.8629, 0.2159, 0.5312], ["O", 0.5641, 0.7404, 0.0876], ["Nb", 0.4247, 0.2112, 0.1811], ["O", 0.2716, 0.5691, 0.1262], ["Dy", 0.7955, 0.4914, 0.7444], ["O", 0.2904, 0.9268, 0.8541], ["Nb", 0.688, 0.7867, 0.1782], ["Dy", 0.383, 0.3638, 0.4596], ["O", 0.2572, 0.5345, 0.424], ["Dy", 0.4683, 0.8315, 0.9265], ["Dy", 0.8904, 0.33, 0.9767], ["Dy", 0.5158, 0.562, 0.2178], ["O", 0.3666, 0.5357, 0.6386], ["O", 0.4952, 0.2393, 0.0395], ["O", 0.2459, 0.2206, 0.3983], ["O", 0.5841, 0.9006, 0.2645], ["Dy", 0.1958, 0.0667, 0.2788], ["O", 0.529, 0.3944, 0.6004], ["O", 0.1236, 0.5415, 0.6563], ["Nb", 0.4629, 0.838, 0.5727], ["O", 0.5006, 0.3827, 0.8412], ["O", 0.9444, 0.8725, 0.9339], ["O", 0.3989, 0.7113, 0.2799], ["O", 0.8261, 0.8175, 0.7057], ["Dy", 0.1994, 0.6847, 0.2866], ["O", 0.1215, 0.0085, 0.0055], ["O", 0.6504, 0.9066, 0.5347], ["O", 0.3854, 0.8843, 0.0941], ["O", 0.041, 0.2592, 0.6009], ["O", 0.9046, 0.0264, 0.5974], ["O", 0.7026, 0.2337, 0.9488], ["O", 0.4766, 0.9174, 0.7118], ["O", 0.719, 0.996, 0.0205], ["O", 0.5367, 0.1691, 0.7583], ["O", 0.4311, 0.9307, 0.4451], ["O", 0.8478, 0.211, 0.1454], ["O", 0.2199, 0.193, 0.8427], ["O", 0.6611, 0.3927, 0.1579]]}, "structure_after_r2scan": {"lattice_angstrom": [[11.265, -0.054, -0.254], [-0.054, 12.061, -0.41], [-0.254, -0.41, 10.637]], "sites_fractional": [["O", 0.1731, 0.7385, 0.9216], ["Dy", 0.1319, 0.3713, 0.7546], ["Nb", 0.2393, 0.5921, 0.9539], ["O", 0.7564, 0.4576, 0.9319], ["O", 0.3127, 0.7762, 0.5921], ["O", 0.2702, 0.1602, 0.0906], ["O", 0.6649, 0.6758, 0.2528], ["Dy", 0.5798, 0.0621, 0.4103], ["O", 0.523, 0.506, 0.0129], ["O", 0.256, 0.0453, 0.5952], ["Nb", 0.6277, 0.1101, 0.9399], ["O", 0.7336, 0.5321, 0.5439], ["O", 0.0479, 0.6926, 0.1474], ["O", 0.5933, 0.1914, 0.27], ["O", 0.6113, 0.5768, 0.7583], ["Nb", 0.2319, 0.6115, 0.566], ["O", 0.5582, 0.707, 0.5438], ["O", 0.7382, 0.0252, 0.8397], ["Nb", 0.5763, 0.2644, 0.6637], ["O", 0.9768, 0.1546, 0.9175], ["O", 0.0732, 0.8874, 0.7242], ["Nb", 0.8034, 0.7803, 0.8864], ["O", 0.1121, 0.3254, 0.9774], ["O", 0.9994, 0.0086, 0.2117], ["Nb", 0.414, 0.8686, 0.2536], ["O", 0.6591, 0.8284, 0.9704], ["O", 0.0668, 0.0508, 0.438], ["O", 0.3948, 0.6575, 0.8871], ["Nb", 0.7635, 0.2378, 0.2503], ["O", 0.6802, 0.1236, 0.6085], ["Dy", 0.3672, 0.06, 0.7715], ["Nb", 0.577, 0.5503, 0.5421], ["O", 0.2252, 0.8762, 0.322], ["O", 0.8196, 0.311, 0.3943], ["O", 0.508, 0.5046, 0.3839], ["O", 0.488, 0.2127, 0.5154], ["O", 0.4061, 0.0595, 0.2622], ["Nb", 0.4639, 0.5228, 0.801], ["O", 0.7914, 0.098, 0.3716], ["O", 0.8061, 0.8952, 0.2243], ["O", 0.8822, 0.644, 0.8519], ["Nb", 0.1451, 0.1776, 0.9598], ["Dy", 0.1382, 0.8899, 0.5249], ["O", 0.3954, 0.3228, 0.2426], ["O", 0.298, 0.4654, 0.8577], ["Nb", 0.9142, 0.9762, 0.3541], ["Dy", 0.8976, 0.0393, 0.0397], ["O", 0.486, 0.027, 0.9597], ["Nb", 0.7465, 0.9726, 0.657], ["Nb", 0.6277, 0.3831, 0.9932], ["O", 0.942, 0.379, 0.7817], ["Nb", 0.9483, 0.6068, 0.0426], ["O", 0.0817, 0.5415, 0.9373], ["O", 0.9304, 0.4802, 0.1143], ["Nb", 0.1279, 0.8819, 0.8845], ["O", 0.2616, 0.3028, 0.6009], ["O", 0.7268, 0.3281, 0.6539], ["O", 0.9623, 0.8528, 0.4237], ["O", 0.8078, 0.7039, 0.0624], ["O", 0.1273, 0.7032, 0.4759], ["Nb", 0.1784, 0.1705, 0.5284], ["Dy", 0.8529, 0.2112, 0.5581], ["O", 0.5005, 0.7621, 0.1188], ["Nb", 0.4371, 0.1922, 0.1698], ["O", 0.289, 0.5919, 0.1216], ["Dy", 0.806, 0.4938, 0.7362], ["O", 0.2835, 0.9218, 0.8539], ["Nb", 0.6813, 0.795, 0.163], ["Dy", 0.3668, 0.3598, 0.4444], ["O", 0.258, 0.5235, 0.4211], ["Dy", 0.4467, 0.8422, 0.9419], ["Dy", 0.9062, 0.3275, 0.9738], ["Dy", 0.4882, 0.5926, 0.2057], ["O", 0.3896, 0.5741, 0.6476], ["O", 0.5201, 0.2391, 0.0293], ["O", 0.2299, 0.198, 0.3706], ["O", 0.5823, 0.9131, 0.2613], ["Dy", 0.1965, 0.033, 0.2278], ["O", 0.5082, 0.4116, 0.6035], ["O", 0.1398, 0.5366, 0.6674], ["Nb", 0.4662, 0.8333, 0.5688], ["O", 0.5293, 0.3695, 0.8222], ["O", 0.933, 0.87, 0.9379], ["O", 0.392, 0.726, 0.3199], ["O", 0.7699, 0.8238, 0.724], ["Dy", 0.1935, 0.6921, 0.2863], ["O", 0.1125, 0.0106, 0.0075], ["O", 0.6439, 0.9146, 0.5302], ["O", 0.3237, 0.8927, 0.1078], ["O", 0.0429, 0.2377, 0.6017], ["O", 0.88, 0.0166, 0.5847], ["O", 0.7168, 0.2491, 0.916], ["O", 0.4883, 0.9054, 0.7275], ["O", 0.7121, 0.0894, 0.0893], ["O", 0.5274, 0.1577, 0.7776], ["O", 0.4317, 0.9329, 0.4454], ["O", 0.8939, 0.2169, 0.1489], ["O", 0.22, 0.1806, 0.8118], ["O", 0.6976, 0.3599, 0.1553]]}, "run_times": ["r²SCAN and HSE06 on the channel's crystal in our DFT code (8 atoms): 8 s on 16 vCPUs (Intel Xeon).", "melt and quench of the insulator on the channel with PET-MAD, 10 runs (273 atoms): 925 to 1,387 s each on 16 vCPUs (AMD EPYC, Intel Xeon).", "r²SCAN relaxation of the stack in our DFT code, 10 runs (369 atoms): 254 to 592 s each on 16 vCPUs (Intel Xeon).", "melt, quench and vibrations of the glass with PET-MAD, on its energy's gradient, 6 runs (99 atoms): 3,919 to 4,119 s each on 4 vCPUs (AMD EPYC).", "r²SCAN relaxation of the glass in our DFT code, 6 runs (99 atoms): 216 to 819 s each on 16 vCPUs (AMD EPYC, Intel Xeon).", "levels of the glass in our DFT code, once with HSE06 and twice with dielectric-dependent PBE0, 6 runs (99 atoms): 260 to 465 s each on 16 vCPUs (AMD EPYC, Intel Xeon)."]}